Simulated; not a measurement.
{"formula": "Bi3SbTe6", "space_group": "R-3m", "property": "core-level binding energy in X-ray photoemission", "of": {"line": "Sb 3d5/2"}, "method": {"name": "HSE06 without the valence electrons' spin–orbit coupling, with a core electron taken out of one atom in a supercell of 80 atoms, and the valence electrons relaxed (ΔSCF)", "program": "dft", "known_error": "In our tests without moments, this calculation in HSE06 put 15 measured lines of elements past Ti too low by 0.4 to 2.8 eV, so only differences between one element's crystals should be set against measurements."}, "notes": ["The hole leaves the supercell charged. The DFT code adds 0.06 eV for its periodic images, with the electrons' permittivity of 19.3 to 30.3 that it gives in r²SCAN.", "Counted from the valence band's top, an energy tells as much of that top as of the atom's charge, and a spectrum that is counted from the Fermi level would lie higher.", "If the valence band's top is mainly of the p states of Te, spin–orbit coupling would raise it, and the energy with it, by tenths of an eV.", "The energies are the calculation's own, with no measured line to set their scale. In the supercell, the DFT code's search for a lower state of the electrons was off. Satellites, vibrations and surfaces are left out.", "The remaining notes are on the crystal's structure and ground state.", "The ground state's band edges weren't searched for again with spin–orbit coupling, so its gap with that may be too wide. The ground state's two gaps alone don't show whether spin–orbit coupling has inverted the bands.", "Without spin–orbit coupling, the gap in r²SCAN+rVV10 of a compound of Pb, Bi or Po can be far wider than the real one, as it is in PbTe and Bi₂Te₃.", "With spin–orbit coupling a gap in r²SCAN+rVV10 is usually too narrow, unless the bands are inverted, so it needn't be nearer the real one than the gap without."], "values": {"binding_energy_from_the_valence_band_top_eV": 525.93, "counted_from": "the valence band's top"}, "structure": {"cell": {"a": 8.737, "c": 31.327}, "sites": [["Bi", "18h", 0.1659, 0.8341, 0.7316], ["Sb", "6c", 0, 0, 0.3972], ["Te", "3a", 0, 0, 0], ["Te", "6c", 0, 0, 0.2126], ["Te", "9e", 0.5, 0, 0], ["Te", "18h", 0.162, 0.838, 0.5481]], "relaxed_in": "r²SCAN+rVV10", "starting_structure": "an ordered model of a disordered alloy, made by putting other elements into a structure from the Materials Project or the Crystallography Open Database and relaxing it with the learned potential PET-OMat"}, "ground_state": {"method": "r²SCAN+rVV10", "program": "dft", "energy_above_hull_meV_per_atom": 0, "magnetic_order": "none"}, "notes_on_the_results": {"notes": ["The same calculation in plain r²SCAN gives 528.53 eV. Part of that difference is the core's own, and alike in all of the element's crystals."]}, "run_times": {"this_property": ["HSE06 single point (20 atoms, 16 k-points): 43 s on 16 vCPUs (AMD EPYC).", "r²SCAN DFPT permittivity and Born charges with their ground state (20 atoms, 4×4×4 k-mesh, further k-points of its own for the field's response): 7.1 min on 16 vCPUs (AMD EPYC).", "pydefect, image-charge correction: 2 s on 4 vCPUs (AMD EPYC).", "HSE06 ΔSCF core-level binding energy from a ground state and a spin-polarised core-hole run (80 atoms, 4 k-points): 4.6 h on 32 vCPUs (Intel Xeon).", "r²SCAN+rVV10 single point (20 atoms, 16 k-points): 10 s on 4 vCPUs (AMD EPYC).", "r²SCAN single point (20 atoms, 16 k-points): 24 s on 4 vCPUs (Intel Xeon).", "r²SCAN ΔSCF core-level binding energy from a ground state and a spin-polarised core-hole run (80 atoms, 4 k-points): 2.8 min on 16 vCPUs (AMD EPYC).", "Together these used 151 vCPU-hours."]}}